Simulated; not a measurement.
{"property": "adsorption energy", "adsorbate": "HexSH", "adsorbate_name": "hexanethiol", "adsorbate_formula": "C6H14S", "surface": "bare monoclinic WO₃(001)", "series": ["Adsorption of H2S and the thiols, RSH, on bare monoclinic WO₃(001), changing the group R", "Adsorption of HexSH on bare oxides, changing the oxide"], "definition": "The energy of the slab with one adsorbate, less those of the relaxed clean slab and the free adsorbate, so that a negative one means binding. It has no zero-point, thermal or spin–orbit term.", "method": "Plane-wave PAW DFT, with a dipole correction and Gaussian smearing of 0.01 eV, extrapolated to none. r²SCAN+rVV10 relaxed the slabs at a cutoff of 570 eV with a shifted 2×2 mesh. rev-vdW-DF2, RPBE-D3, HSE06-D3 and ωB97M-V are self-consistent single points on those structures, at 510 eV (570 for ωB97M-V). D3 is the dftd3 library's, with zero damping for RPBE and Becke–Johnson damping for HSE06. The free adsorbate is in a box, at Γ, relaxed from a conformer that the learned potential OrbMol chose. The DFT code's cutoffs are the middle of a smooth edge, and its single points have its search for lower electronic states. The slab's runs have no spin, and that with the adsorbate was tested for a magnetic state.", "slab": "The slab was cut from the bulk crystal, with 4 layers of octahedra, of which the lowest 2 are held. Half of the outer W keep their upright O. Its back is bare and relaxed. Its cell has 96 O and 32 W, and one adsorbate on one side, which is 0.92 per nm².", "search": "The learned potential PET-MAD with D3 and another learned potential proposed poses from 240 starts and 48 further moves. DFT took a few steps in 10 trials, and went on to relax 5. The search was for the whole molecule, and didn't look for its reactions, whose products may lie much lower. Starts were put in contact, so a barrier may lie between the gas and a structure here.", "known_errors": "Against 25 measured energies of small molecules on bare MgO, TiO₂ and ZnO, r²SCAN+rVV10 passed our check. It missed them by 0.12 eV on average (20% of their mean), always binding too strongly, and changes between like cases by 0.08 eV (23%). The other methods' errors in the energies were 9% in rev-vdW-DF2, 17% in RPBE-D3, 24% in HSE06-D3 and 19% in ωB97M-V. None of those adsorbates had S, so this case counts as unchecked. In 76 adsorptions of molecules on silicon and, less often, its oxide and nitride, mostly weak ones, the mean differences from our values corrected to CCSD(T) were 8% (0.05 eV) for r²SCAN+rVV10, 10% for rev-vdW-DF2, 12% for ωB97M-V, 15% for RPBE-D3 and 17% for HSE06-D3. In 70 random cases, two searches that were at least as thorough as this one differed by over 0.05 eV in five (by up to 1.2 eV, or about 50%), and in a sixth only one of them found a minimum with the molecule whole. So a lower structure is missed in a few per cent or more. In 25 cases, 1.3 to 2 times the area moved the energy by 0.02 eV on average (1%), and 0.19 at most. In 27 cases on nine crystalline faces, a slab half as thick again moved it by 0.01 eV on average (1%) and 0.08 at most, but on rutile TiO₂(110) the thickness moved it by up to 0.3 eV (12%).", "notes": ["The crystal's relaxed lattice is up to 2.5% from the measured one (Acta Cryst. B 25, 1420), and the slab's W planes lie 3 to 4% further apart than in that relaxed crystal."], "adsorption_energy_eV": {"r²SCAN+rVV10": -1.44, "rev-vdW-DF2": -1.19, "RPBE-D3": -1.2, "HSE06-D3": -1.5, "ωB97M-V": -1.4}, "agreement": "The 5 functionals agree on the sign. They span 0.31 eV, or 22% of r²SCAN+rVV10's value.", "log10_of_the_desorption_rate_per_s": {"about": "Only an estimate, which takes the binding energy for the barrier. Its prefactor of 1e16 per second is assumed, and could be off by two or three powers of ten. Each 0.1 eV of error in the energy is about another, and r²SCAN+rVV10 mostly binds too strongly, so the true rate is probably higher, and may lie outside the range. A reaction may come first.", "150 °C": {"r²SCAN+rVV10": -1, "range_over_the_functionals": [-2, 2]}, "300 °C": {"r²SCAN+rVV10": 3, "range_over_the_functionals": [3, 6]}}, "in_r²SCAN+rVV10": {"geometry": {"about": "A bond here is a distance within 0.4 Å of the sum of two covalent radii, or 0.3 Å with H.", "binding": "Its S is bonded to 1 W of the surface.", "bonds_to_the_surface": {"adsorbate S (which had bonds to 1 C and 1 H) to surface W (which had bonds to 5 O)": {"ang": [2.82], "bond_index_ICOBI": [0.29]}}, "height_of_its_lowest_S_over_the_outermost_O_ang": 0.49, "its_most_changed_bonds_free_and_adsorbed_ang": {"C–H": [[1.092, 1.102], [1.091, 1.086], [1.095, 1.093], [1.098, 1.096]], "S–C": [[1.823, 1.833]]}, "angles_free_and_adsorbed_deg": {"at its bonded S": [[96.6], [98.0]]}, "largest_move_in_the_slab_but_for_H_ang": {"O": 0.14}, "shortest_distance_to_its_periodic_images_ang": 2.58}, "parts_of_the_energy_eV": {"straining_the_slab": 0.21, "straining_the_adsorbate": 0.09, "between_its_periodic_images_without_the_slab": -0.02, "joining_the_two_in_those_shapes": -1.72}, "rVV10's_term_within_the_whole_eV": -0.61, "bader_charges_e": {"net_on_the_adsorbate's_atoms": 0.18, "at_its_closest_bonds_before_and_after": {"adsorbate S (which had bonds to 1 C and 1 H)": [0.0, -0.03], "surface W (which had bonds to 5 O)": [3.13, 3.11]}}, "dipole_of_the_free_adsorbate_debye": 1.62, "shift_of_the_vacuum_level_on_adsorption_eV": -0.88, "other_relaxed_structures": [{"binding": "Its S is bonded to 1 W of the surface. It donates 1 hydrogen bond.", "closest_bonds": ["adsorbate S (which had bonds to 1 C and 1 H) to surface W (which had bonds to 5 O), 2.80 Å"], "energy_from_the_same_zero_eV": -1.43}], "structure": {"about": "In Å, from the slab's nearest atom, with z along the outward normal.", "cell_ang": [[10.416, 0.0, 0.0], [-0.042, 10.416, 0.0], [0.0, 0.0, 40.0]], "adsorbate": ["C -2.74 3.28 1.04", "C -1.71 3.49 2.14", "C -0.42 2.72 1.87", "C 0.71 3.07 2.83", "C 1.87 2.09 2.79", "C 2.40 1.78 1.40", "S 3.01 3.29 0.55", "H -3.69 3.76 1.27", "H -2.92 2.22 0.85", "H -2.36 3.75 0.12", "H -2.12 3.17 3.10", "H -1.48 4.55 2.23", "H -0.63 1.64 1.91", "H -0.11 2.92 0.84", "H 0.32 3.11 3.85", "H 1.07 4.08 2.60", "H 1.54 1.12 3.21", "H 2.69 2.44 3.43", "H 3.22 1.07 1.41", "H 1.61 1.38 0.77", "H 4.33 3.03 0.64"], "nearest_atoms_of_the_slab": ["O 0.00 0.00 0.00", "O 5.01 0.42 0.09", "O 1.21 1.88 -1.61", "O -5.18 5.32 0.05", "W -2.54 3.00 -2.31", "O -1.13 4.17 -2.11", "O -0.24 5.58 0.09", "O -3.71 4.47 -2.11", "O -4.02 1.94 -1.68", "W 2.63 3.06 -2.24", "O -1.46 1.59 -1.71", "W 0.07 0.42 -1.64", "O 1.47 4.49 -1.78", "O 4.07 4.21 -2.20", "O 3.77 1.56 -2.08", "W 0.02 5.68 -1.58", "W 5.25 0.46 -1.59", "W 5.27 5.66 -1.61", "O 1.53 -0.75 -2.15", "O -1.48 6.83 -2.05"]}}, "orbital_levels_from_the_vacuum_eV": {"about": "A thin slab's edges differ from a thick crystal's, and may be those of either face. An empty level within 1.2 eV of the vacuum is left out.", "r²SCAN+rVV10": {"clean_slab_over_the_whole_zone": {"highest_filled": -8.24, "lowest_empty": -6.9}, "free_adsorbate": {"highest_filled": -5.74}, "clean_slab_on_the_mesh": {"highest_filled": -8.37, "lowest_empty": -6.31}, "with_the_adsorbate_on_the_mesh": {"highest_filled": -6.88, "lowest_empty": -5.43, "shares_of_those_on_the_adsorbate": [0.81, 0.0]}}, "HSE06": {"clean_slab_over_the_whole_zone": {"highest_filled": -8.99, "lowest_empty": -6.78}, "free_adsorbate": {"highest_filled": -6.36}, "clean_slab_on_the_mesh": {"highest_filled": -9.12, "lowest_empty": -6.17}, "with_the_adsorbate_on_the_mesh": {"highest_filled": -7.46, "lowest_empty": -5.3, "shares_of_those_on_the_adsorbate": [0.82, 0.0]}}}, "runs_below": "They are those on the slab with its adsorbate, and any that ran out of memory. The references' had like inputs, and are left out with their warnings. The first steps were stopped after six on purpose, which the DFT code can call a failure.", "run_times": ["run in the DFT code that needed more memory: 40 s on 8 vCPUs (AMD EPYC).", "relaxations with a learned potential, and not DFT (149 atoms): 54 s on one shared H100.", "search for poses with the learned potential PET-MAD-S 1.6.0 and D3 (149 atoms): 2,103 s on 16 vCPUs (AMD EPYC).", "r²SCAN+rVV10 first steps from several poses in the DFT code, 3 runs (149 atoms): 2,466 to 4,375 s each on 8 vCPUs (Intel Xeon).", "r²SCAN+rVV10 relaxation, 5 runs (149 atoms): 342 to 1,253 s each on 8 vCPUs (AMD EPYC, Intel Xeon).", "r²SCAN+rVV10 single point, 2 runs (149 atoms): 1,170 to 1,173 s each on 16 vCPUs (Intel Xeon).", "rev-vdW-DF2 and RPBE single points (149 atoms): 168 s on 8 vCPUs (AMD EPYC).", "HSE06 single point (149 atoms): 1,128 s on 16 vCPUs (AMD EPYC).", "run in the DFT code that needed more memory, 2 runs: 2,785 to 3,816 s each on 16 vCPUs (Intel Xeon).", "ωB97M-V single point (149 atoms): 2,696 s on 32 vCPUs (AMD EPYC)."]}